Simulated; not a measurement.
{"formula": "In2Se2S", "space_group": "C2/m", "property": "point defect", "of": {"defect": "Se on In's site", "site": ["In", "4i", 0.1189, 0, 0.4444]}, "method": {"name": "r²SCAN+rVV10 supercell at one k-point, searched from several starting structures in PBEsol, corrected for its size, and set against HSE06's band edges", "program": "VASP 6.6.1, with our DFT code for the band edges and the permittivity, and pydefect 0.10.1 for the correction"}, "notes": ["Charges from +3 to −1 were calculated, in a supercell of 50 atoms whose images lie 10.4 Å apart. There, at one mean-value k-point, away from Γ, VASP relaxed 19 defect structures with PBEsol, and then, with r²SCAN+rVV10, the best at each charge that the defect held. A relaxation stops, often at its first step in the second functional, once it is predicted to gain under 4 meV more in the first or 8 meV in the second, and that gain is counted. One that runs out of steps may have up to 50 meV left. The size correction (after Kumagai and Oba) uses a static permittivity of 8.2 to 15.2 by axis. Of two sites it is on the one that is lowest at a charge of +3, by 0.10 eV in PBEsol. Its other charges were started only there, and on another site its levels may differ.", "The remaining notes are on the crystal's structure and ground state.", "The gap in r²SCAN+rVV10 is typically 20 to 30% too narrow, by our tests."], "caution": "Some of these results are doubtful; see the notes after them.", "values": {"host_band_gap_eV": 1.99, "stable_charges": [1, 0, -1], "transition_levels": [{"charges": "+1/0", "above_valence_band_eV": 0.98, "below_conduction_band_eV": 1.01}, {"charges": "0/-1", "above_valence_band_eV": 1.17, "below_conduction_band_eV": 0.82}], "formation_energy_with_fermi_level_at_valence_band_top_eV": {"+1": -0.02, "0": 0.96, "-1": 2.13}, "formation_energy_with_fermi_level_in_mid_gap_eV": 0.96, "growth_for_these_energies": {"favours_the_defect": "most", "chemical_potentials_from_elements_at_0_K_eV": {"Se": 0.0, "In": -1.69}, "in_equilibrium_with": ["the phases into which the crystal would decompose, in its place", "elemental Se", "solid In₂Se₃ (structure by analogy)"]}, "opposite_growth": {"chemical_potentials_from_elements_at_0_K_eV": {"Se": -0.75, "In": -0.56}, "in_equilibrium_with": ["the phases into which the crystal would decompose, in its place", "solid In₂Se₃ (structure by analogy)", "solid InSe from the Materials Project"], "adds_to_formation_energy_eV": 1.88}, "unpaired_electrons": {"+1": 0, "0": 1, "-1": 0}, "capture_of_a_carrier": {"charge_before": 1, "captures": "electron", "zero_phonon_line_eV": 1.01, "relaxation_energy_eV": 0.8, "mean_phonon_energy_meV": 15, "huang_rhys_factor": 53.1, "classical_barrier_to_nonradiative_capture_eV": 0.01, "emission_peak_if_radiative_eV": null, "emission_width_at_300_K_eV": null}}, "structure": {"cell": {"a": 20.118, "b": 3.967, "c": 6.797, "beta": 88.14}, "sites": [["In", "4i", 0.1189, 0, 0.4444], ["In", "4i", 0.3357, 0, -0.0011], ["Se", "4i", 0.1009, 0, 0.8141], ["Se", "4i", 0.4396, 0, 0.7226], ["S", "4i", 0.2209, 0, 0.2099]], "relaxed_in": "r²SCAN+rVV10", "starting_structure": "a calculated one from the Alexandria database"}, "ground_state": {"method": "r²SCAN+rVV10", "program": "our DFT code", "energy_above_hull_meV_per_atom": 45, "magnetic_order": "none"}, "notes_on_the_results": {"notes": ["The perfect crystal gains by a distortion that a defect or a carrier set off in another calculation, so it is probably unstable at 0 K, and these numbers are for the undistorted form.", "Aligned by the mean electrostatic potential, HSE06's valence-band top lies 0.28 eV below r²SCAN+rVV10's, and its conduction-band bottom 0.16 eV above r²SCAN+rVV10's, whose gap is 1.55 eV with the supercell's settings. Unless it is said below, a deep level stays put while those edges move, so its depth changes by that edge's shift.", "At a charge of +1, it has 3 Se at 2.38 to 2.42 Å, where In had 3 Se at 2.53 to 2.59 Å and 1 S at 2.56 Å (of which 1 S is now 2.93 Å away), and lies 0.4 Å off the site. At a charge of 0, with one unpaired electron and 86% of the atoms' spin on two Se, it has 2 Se at 2.39 Å and 1 S at 2.84 Å, where In had 3 Se at 2.53 to 2.59 Å and 1 S at 2.56 Å (of which 1 Se is now 3.01 Å away), and lies 0.7 Å off the site. At a charge of −1, it has 2 Se at 2.39 to 2.41 Å and 1 S at 2.76 Å, where In had 3 Se at 2.53 to 2.59 Å and 1 S at 2.56 Å (of which 1 Se is now 3.57 Å away), and lies 1.0 Å off the site.", "These energies put the crystal 45 meV per atom above its competing phases of other formulas, so it is taken as level with them, which narrows the chemical potentials' range or fixes them.", "At a charge of +1 the defect can capture an electron from the conduction-band bottom, which frees 1.01 eV. The atoms then move, by 5.6 amu^½ Å in mass-weighted distance, and give 0.80 eV to phonons, so the emission peaks at 0.21 eV. Of that relaxation, 0.10 eV is the correction for the cell's size, mostly for the ions' polarisation beyond it. The motion and its forces are only those within the cell. By the forces that set off that motion, the phonons' mean energy is 15 meV, and so the Huang–Rhys factor is 53. That makes the band 0.26 eV wide at half its height in the cold, and 0.49 eV at 300 K. The two states' parabolas cross 0.01 eV up, which is the classical barrier to capture without light. Any error in HSE06's gap passes into these energies. Stiff modes rule the phonons' mean energy, so the Huang–Rhys factor is a lower bound. By these energies so much of what the capture frees goes to phonons that it would hardly give light, so its peak and width are only for information. In our tests in GaN, this method's emission peaks were 0.15 to 0.9 eV too low.", "With the Fermi level less than 0.02 eV above the valence-band top its energy is below zero, so it would form until it had pushed the Fermi level back.", "The charge 0 is stable by only 0.10 eV, which is within this method's error, so it may not be stable at all. Only the nearest neighbours are listed, so longer bonds may be left out.", "The remaining notes are on the crystal's structure and ground state.", "The crystal's relaxation moved far from the starting structure."], "on_the_method": {"known_error": "This sort of defect wasn't checked systematically, but donors' levels deeper than 0.1 eV were 0.4 eV from measured ones on average, and anion vacancies' 0.6 eV; formation energies were 0.5 eV off for Schottky and Frenkel pairs, nearly all in halides, and a like calculation of neutral oxygen vacancies was 0.8 eV off."}}, "run_times": {"this_property": ["Our DFT code, r²SCAN single point, 2 runs (10 atoms): 8 s (36 k-points) and 16 s (144 k-points) on 4 vCPUs (AMD EPYC).", "Our DFT code, r²SCAN single point with band energies (10 atoms, 36 k-points, bands at 99 k-points): 9 s on 16 vCPUs (AMD EPYC).", "Our DFT code, r²SCAN single point with band energies, 2 runs (10 atoms, 36 k-points): 8 s (bands at 15 k-points) and 17 s (bands at 59 k-points) on 4 vCPUs (AMD EPYC).", "Our DFT code, HSE06 single point with band energies (10 atoms, 36 k-points, bands at 6 k-points): 94 s on 16 vCPUs (Intel Xeon).", "Our DFT code, r²SCAN single point with band energies (10 atoms, 100 k-points, bands at 4 k-points): 13 s on 4 vCPUs (Intel Xeon).", "Our DFT code, r²SCAN DFPT Γ-point phonons, permittivity and Born charges with their ground state (10 atoms, 60 k-points, 240-point k-mesh for the density and further k-points of its own for the field's response): 96 s on 16 vCPUs (Intel Xeon).", "pydefect, finite-size charge corrections, 19 runs: 2 to 4 s each on 4 vCPUs (AMD EPYC), summing to 53 s.", "Its runs, timed or not, include those on the perfect crystal, and any on an element, but not those behind its hull of competing phases."]}}